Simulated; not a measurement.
{"material": "amorphous Y₂O₃", "defect": "interstitial C", "method": "These results are calculated by density functional theory, in the hybrid HSE06 unless a key names another functional. The film is modelled by 6 periodic cells, with no surface, which were chosen from 12 for a low energy and a wide gap. First the learned potential PET-MAD-S 1.6 quenched them from the melt at about 600 K/ps, with springs to keep hot anions from pairing. r²SCAN then aged each by keeping whichever of over 100 local disturbances lowered it, and r²SCAN+rVV10 relaxed it to zero stress. Plain r²SCAN then relaxed its atoms once more. Each site is a random hollow of a cell. The film only relaxes about the defect, and isn't melted or annealed with it, so an impurity that was there during growth may be bonded otherwise. The search can move the defect by a bond or more, and to another place at each charge. Our plane-wave PAW DFT code relaxed each charge at fixed volume and spin, first in r²SCAN (500 eV) from distorted starts and from the neighbouring charges' structures, and then in HSE06 (450 eV) from the best of those, at the k-point (¼, ¼, ¼), with Γ too for the band edges. Spin–orbit coupling and zero-point motion are left out. Charged cells have Kumagai and Oba's correction, and vertical levels that of Gake et al., both in our own code, with the film's dielectric constants from perturbation theory in r²SCAN, at Γ in one to three of its cells.", "known_error": "In our tests, mostly on vacancies, H and main-group guests in oxides and nitrides, a site's thermodynamic level in HSE06 moved by 0.05 eV in VASP at the same structures (root mean square), by 0.2 in a cell four times as large, and by 0.2 with 60% more starts, which moved a mean of six sites by 0.1. Most hardly moved, and a few by 1 eV or more. Those starts moved HSE06's vertical levels by 0.4 eV, and formation energies in both HSE06 and r²SCAN by 0.2, apart from two sites in Si₃N₄. Where we compared them, HSE06's gaps of such cells lay from about 1.5 eV under measured ones (SiO₂ and AlN) to about 1 over (Nb₂O₅), so whether a level near an edge is in a real film's gap isn't settled.", "check_against_measurements": "In HSE06, eleven vertical levels in amorphous oxides were 0.9 eV from measured absorption, photoemission and detrapping energies (root mean square), which misses our bar of 0.6, though an absorption also has the attraction that these leave out. The error in a change was 1.2 eV, against 2.1 for predicting none. HSE06's thermodynamic levels in two silicate glasses failed against redox potentials in melts: under 80% of pairs were in order, and changes were worse than predicting none. A melt compensates each charge and these cells don't, and the errors follow the defect's charge, by about 1 eV for each unit.", "definitions": "A level is the Fermi level at which two relaxed charges are equal in energy, whatever barrier lies between them. A vertical level keeps the atoms of its first charge, and has no attraction between electron and hole. Each method's edges are its own highest filled and lowest empty levels of the same cell with nothing added. They can be tail states, and they and the film's own traps can lie on the miscoordinated atoms that a fast quench leaves. U is the level at which a charge gains an electron less that at which it loses one. It is given only at sites where every carrier is on or beside the defect, and the spin on the C changes in both steps with no bond between anions made or broken, so its mean needn't be the difference of the mean levels. A carrier counts as spread if under about half of it lies in a sphere of 15 atoms' volume. So small a cell can't hold a shallow, hydrogen-like state. A state with no unpaired electron is spin-restricted. Each method has its own state of each charge, which is the lowest that it found, except that one with a spread carrier has to be 0.7 eV lower to count, and one with a carrier trapped elsewhere 0.5 eV. Charges that weren't tried can be lower, as the film itself can trap further carriers. A bond is any contact within 0.45 Å of the covalent radii's sum that no third atom bridges at over 80°. Formation energies have the Fermi level at the method's own valence edge, and exchange atoms with graphite. They leave out what the glass itself gained, where undoing the defect shows a gain. If the C held all the change, its formal valence would be the charge. An atom's spin or share is that in its Voronoi cell.", "charges_tried": ["+4", "+3", "+2", "+1", "0", "−1", "−2", "−3", "−4"], "site": "3 of 6", "place_angstrom": [6.52, 9.54, 6.87], "the_host_cells_atoms_by_number_of_bonds_in_r2scan": {"O": {"3": 8, "4": 50, "5": 5}, "Y": {"5": 8, "6": 29, "7": 5}}, "structure_before_relaxing_made_from_the_r2scan_host": {"lattice_angstrom": [[11.461, 0.265, 0.094], [0.265, 11.883, 0.125], [0.094, 0.125, 11.383]], "positions_angstrom": {"O1": [6.71, 1.31, 3.44], "O2": [4.58, 6.41, 10.09], "O3": [4.72, 5.18, 1.33], "O4": [3.62, 2.58, 8.12], "O5": [1.41, 2.02, 0.9], "O6": [9.84, 6.15, 3.15], "O7": [6.94, 0.76, 10.71], "O8": [3.59, 11.79, 5.67], "O9": [6.37, 10.37, 5.08], "O10": [2.15, 11.18, 8.25], "O11": [0.48, 10.54, 5.51], "O12": [2.15, 4.86, 11.24], "O13": [4.15, 1.92, 2.2], "O14": [1.6, 4.61, 2.91], "O15": [4.21, 11.12, 2.87], "O16": [2.88, 2.6, 5.21], "O17": [5.67, 2.54, 5.7], "O18": [8.7, 9.06, 3.64], "O19": [7.42, 6.36, 9.62], "O20": [11.04, 9.71, 8.73], "O21": [11.28, 8.02, 6.42], "O22": [7.31, 3.06, 0.83], "O23": [10.63, 5.05, 0.71], "O24": [3.86, 7.91, 2.62], "O25": [1.41, 9.98, 10.68], "O26": [9.98, 2.4, 0.68], "O27": [8.78, 3.75, 6.61], "O28": [8.49, 0.6, 5.7], "O29": [8.32, 6.71, 6.5], "O30": [1.1, 4.23, 8.65], "O31": [-0.27, 1.74, 9.38], "O32": [0.36, 8.18, 3.08], "O33": [2.91, 9.12, 5.62], "O34": [4.68, 5.31, 4.42], "O35": [1.42, 7.47, 0.61], "O36": [7.16, 11.08, 1.8], "O37": [1.02, 0.93, 3.74], "O38": [6.87, 3.22, 9.31], "O39": [7.2, 8.75, 0.53], "O40": [5.21, 5.1, 7.82], "O41": [10.17, 2.69, 3.69], "O42": [10.24, 11.42, 3.48], "O43": [10.7, 6.84, 9.01], "O44": [4.76, 9.11, 8.6], "O45": [5.89, 11.78, 7.91], "O46": [9.0, 0.25, 9.08], "O47": [8.81, 9.64, 6.3], "O48": [10.35, 11.24, 0.39], "O49": [10.15, 7.96, 0.41], "O50": [6.57, 7.58, 3.22], "O51": [7.8, 4.4, 3.88], "O52": [0.31, 1.78, 6.39], "O53": [4.58, 9.03, 11.45], "O54": [4.51, 3.21, 10.85], "O55": [9.44, 4.22, 9.52], "O56": [1.48, 11.01, 1.97], "O57": [2.05, 7.65, 8.48], "O58": [11.37, 4.82, 5.98], "O59": [4.24, 12.1, 10.81], "O60": [2.87, 5.96, 6.44], "O61": [7.75, 5.72, 1.06], "O62": [5.25, 7.91, 6.1], "O63": [7.92, 9.5, 9.15], "Y64": [11.04, 1.03, 2.0], "Y65": [9.46, 8.31, 7.87], "Y66": [5.46, 9.4, 2.04], "Y67": [8.03, 11.24, 3.84], "Y68": [7.23, 8.31, 5.23], "Y69": [8.01, 11.31, 7.62], "Y70": [7.66, 2.53, 5.04], "Y71": [4.81, 10.2, 6.58], "Y72": [10.77, 3.45, 7.81], "Y73": [10.59, 9.27, 4.7], "Y74": [9.08, 3.98, 2.0], "Y75": [9.42, 5.37, 5.15], "Y76": [1.3, 9.39, 7.14], "Y77": [3.5, 6.97, 0.63], "Y78": [10.61, 0.78, 5.13], "Y79": [6.14, 5.49, 2.93], "Y80": [0.55, 7.94, 10.06], "Y81": [7.42, 4.87, 7.98], "Y82": [0.34, 3.37, 10.84], "Y83": [11.73, 9.68, 1.36], "Y84": [3.05, 3.69, 1.46], "Y85": [4.22, 4.07, 6.13], "Y86": [2.85, 0.4, 1.17], "Y87": [11.43, 11.69, 9.73], "Y88": [4.18, 7.09, 7.9], "Y89": [8.35, 10.78, 11.15], "Y90": [3.31, 4.37, 9.44], "Y91": [0.86, 6.01, 7.26], "Y92": [8.53, 7.68, 1.98], "Y93": [6.23, 4.71, 11.03], "Y94": [2.33, 1.22, 7.0], "Y95": [0.31, 6.13, 2.0], "Y96": [6.3, 8.26, 10.08], "Y97": [3.45, 10.3, 9.93], "Y98": [6.14, 1.29, 1.32], "Y99": [5.28, 1.55, 9.31], "Y100": [0.92, 3.1, 4.39], "Y101": [3.65, 7.23, 4.65], "Y102": [4.55, 1.22, 4.29], "Y103": [9.39, 6.13, 10.63], "Y104": [8.68, 2.21, 10.31], "Y105": [2.3, 10.75, 4.1], "C106": [6.52, 9.54, 6.87]}}, "gap_in_hse06_ev": 5.29, "gap_in_r2scan_ev": 4.3, "levels": [{"charges": "+4/+3", "above_valence_edge_in_hse06_ev": 4.01, "below_conduction_edge_in_hse06_ev": 1.28, "above_valence_edge_in_r2scan_ev": 3.18}, {"charges": "+3/+2", "above_valence_edge_in_hse06_ev": 2.16, "below_conduction_edge_in_hse06_ev": 3.13, "above_valence_edge_in_r2scan_ev": 1.15}, {"charges": "+2/+1", "above_valence_edge_in_hse06_ev": 4.08, "below_conduction_edge_in_hse06_ev": 1.21, "above_valence_edge_in_r2scan_ev": 3.19}, {"charges": "+1/0", "above_valence_edge_in_hse06_ev": 3.59, "below_conduction_edge_in_hse06_ev": 1.7, "above_valence_edge_in_r2scan_ev": 3.09, "notes_on_hse06": ["Here neither charge is the lowest anywhere in the gap."]}, {"charges": "0/−1", "above_valence_edge_in_hse06_ev": 3.4, "below_conduction_edge_in_hse06_ev": 1.89, "above_valence_edge_in_r2scan_ev": 2.62}, {"charges": "−1/−2", "above_valence_edge_in_hse06_ev": 3.8, "below_conduction_edge_in_hse06_ev": 1.49, "above_valence_edge_in_r2scan_ev": 2.9}, {"charges": "−2/−3", "above_valence_edge_in_hse06_ev": 4.22, "below_conduction_edge_in_hse06_ev": 1.07, "above_valence_edge_in_r2scan_ev": 3.28}, {"charges": "−3/−4", "above_valence_edge_in_hse06_ev": 3.69, "below_conduction_edge_in_hse06_ev": 1.6, "above_valence_edge_in_r2scan_ev": 3.02}, {"charges": "+4/+2", "above_valence_edge_in_hse06_ev": 3.09, "below_conduction_edge_in_hse06_ev": 2.2, "above_valence_edge_in_r2scan_ev": 2.17}, {"charges": "+2/0", "above_valence_edge_in_hse06_ev": 3.84, "below_conduction_edge_in_hse06_ev": 1.46, "above_valence_edge_in_r2scan_ev": 3.14}, {"charges": "+1/−1", "above_valence_edge_in_hse06_ev": 3.5, "below_conduction_edge_in_hse06_ev": 1.8, "above_valence_edge_in_r2scan_ev": 2.85}, {"charges": "−2/−4", "above_valence_edge_in_hse06_ev": 3.96, "below_conduction_edge_in_hse06_ev": 1.33, "above_valence_edge_in_r2scan_ev": 3.15}, {"charges": "+2/−1", "above_valence_edge_in_hse06_ev": 3.69, "below_conduction_edge_in_hse06_ev": 1.6, "above_valence_edge_in_r2scan_ev": 2.96}], "vertical_levels": [{"from_charge": "+3", "to_charge": "+4", "above_valence_edge_in_hse06_ev": 1.91, "below_conduction_edge_in_hse06_ev": 3.38}, {"from_charge": "+2", "to_charge": "+3", "above_valence_edge_in_hse06_ev": -0.18, "below_conduction_edge_in_hse06_ev": 5.48, "notes_on_hse06": ["Here it lies within the valence band."]}, {"from_charge": "+1", "to_charge": "+2", "above_valence_edge_in_hse06_ev": 2.69, "below_conduction_edge_in_hse06_ev": 2.6}, {"from_charge": "0", "to_charge": "+1", "above_valence_edge_in_hse06_ev": 1.6, "below_conduction_edge_in_hse06_ev": 3.69}, {"from_charge": "0", "to_charge": "−1", "above_valence_edge_in_hse06_ev": 4.42, "below_conduction_edge_in_hse06_ev": 0.87}, {"from_charge": "−1", "to_charge": "0", "above_valence_edge_in_hse06_ev": 2.28, "below_conduction_edge_in_hse06_ev": 3.02}, {"from_charge": "−1", "to_charge": "−2", "above_valence_edge_in_hse06_ev": 5.42, "below_conduction_edge_in_hse06_ev": -0.13, "notes_on_hse06": ["Here it lies within the conduction band."]}, {"from_charge": "−2", "to_charge": "−1", "above_valence_edge_in_hse06_ev": 2.46, "below_conduction_edge_in_hse06_ev": 2.83}, {"from_charge": "−3", "to_charge": "−2", "above_valence_edge_in_hse06_ev": 2.28, "below_conduction_edge_in_hse06_ev": 3.01}, {"from_charge": "−3", "to_charge": "−4", "above_valence_edge_in_hse06_ev": 4.81, "below_conduction_edge_in_hse06_ev": 0.48}, {"from_charge": "−4", "to_charge": "−3", "above_valence_edge_in_hse06_ev": 2.77, "below_conduction_edge_in_hse06_ev": 2.52}], "u_by_charge_in_hse06_ev": {"+3": -1.85, "+2": 1.92, "+1": -0.49, "0": -0.19, "−1": 0.4, "−2": 0.42, "−3": -0.53}, "states_in_hse06": [{"charge": "+4", "unpaired_electrons": 0, "lowest_of_the_charges_tried_at_fermi_levels": "below 3.09 eV", "formation_energy_in_r2scan_ev": -6.97, "correction_included_in_hse06_ev": 1.19, "bonds_of_the_added_C": "O at 1.27, O at 1.28, O at 1.28 Å", "unpaired_electrons_tried_in_either_method": [0], "starts": {"HSE06": 1, "r²SCAN": 14}, "largest_force_ev_per_angstrom": 0.038, "relaxed_positions_of_atoms_that_moved_over_0.15_angstrom": {"O1": [6.71, 1.2, 3.32], "O2": [4.32, 6.2, 9.83], "O3": [4.69, 5.22, 1.14], "O4": [3.57, 2.82, 8.01], "O5": [1.42, 2.23, 1.28], "O6": [10.28, 6.85, 3.47], "O7": [7.37, 0.44, 10.4], "O9": [6.72, 10.35, 4.94], "O11": [0.38, 10.47, 5.37], "O12": [1.96, 5.01, 11.54], "O14": [1.95, 5.21, 3.16], "O15": [4.1, 10.91, 2.75], "O16": [2.93, 2.6, 5.05], "O18": [8.81, 9.66, 5.29], "O19": [7.32, 6.25, 9.7], "O20": [10.97, 10.04, 8.45], "O22": [7.19, 2.92, 0.63], "O23": [10.45, 4.91, 0.82], "O24": [4.23, 7.54, 2.49], "O25": [2.01, 10.94, 11.2], "O26": [9.96, 2.16, 0.75], "O27": [8.87, 3.6, 6.51], "O28": [8.09, 0.41, 6.18], "O29": [8.48, 6.56, 6.56], "O30": [0.84, 4.45, 8.94], "O31": [0.5, 1.84, 9.44], "O32": [1.33, 8.54, 3.28], "O33": [2.87, 8.88, 5.7], "O34": [4.86, 5.56, 4.49], "O35": [1.38, 7.79, 0.49], "O37": [-0.73, 3.38, 3.45], "O39": [7.27, 8.56, 0.59], "O40": [5.73, 5.46, 7.18], "O41": [9.58, 0.97, 3.98], "O42": [9.82, 9.76, 2.59], "O43": [10.41, 7.16, 9.02], "O45": [5.51, 11.78, 8.26], "O46": [9.61, 1.03, 8.52], "O47": [7.36, 9.68, 6.94], "O48": [10.68, 10.43, -0.21], "O49": [10.2, 7.58, 0.46], "O50": [6.93, 7.66, 3.39], "O52": [0.4, 1.71, 6.25], "O54": [4.26, 3.3, 10.8], "O56": [1.22, 11.5, 2.57], "O57": [1.83, 7.75, 8.57], "O58": [11.37, 4.85, 6.24], "O59": [4.68, 12.27, 11.12], "O60": [2.72, 5.74, 6.52], "O62": [5.18, 8.07, 6.18], "O63": [8.09, 9.59, 9.4], "Y64": [11.09, 1.65, 2.53], "Y65": [9.4, 8.46, 7.65], "Y67": [8.36, 11.33, 3.55], "Y68": [6.54, 6.76, 5.51], "Y69": [7.81, 11.63, 8.34], "Y70": [7.68, 2.34, 5.05], "Y71": [4.92, 10.15, 6.7], "Y72": [10.85, 3.26, 7.91], "Y73": [10.92, 8.84, 4.42], "Y74": [8.8, 3.89, 1.91], "Y75": [9.57, 5.24, 5.03], "Y77": [3.43, 7.02, 0.41], "Y78": [10.27, 0.46, 6.06], "Y79": [6.02, 5.8, 2.68], "Y80": [0.14, 8.3, 10.1], "Y81": [7.68, 4.8, 7.97], "Y82": [0.31, 3.33, 11.01], "Y83": [12.03, 9.99, 1.49], "Y86": [2.7, 0.36, 1.16], "Y87": [11.81, 11.89, 9.69], "Y88": [4.0, 7.16, 7.77], "Y89": [8.59, 10.45, 11.42], "Y90": [2.95, 4.46, 9.52], "Y91": [0.69, 6.11, 7.5], "Y92": [8.7, 7.72, 2.1], "Y93": [6.1, 4.67, 10.91], "Y95": [0.35, 6.08, 1.67], "Y97": [3.83, 10.59, 9.95], "Y98": [6.03, 1.07, 1.14], "Y99": [5.06, 1.79, 9.31], "Y100": [1.11, 3.7, 4.63], "Y101": [3.09, 6.98, 4.29], "Y105": [2.4, 10.41, 4.17], "C106": [7.62, 9.91, 5.71]}}, {"charge": "+3", "unpaired_electrons": 1, "carriers": "on or beside the defect", "formation_energy_in_r2scan_ev": -3.79, "correction_included_in_hse06_ev": 0.48, "bonds_of_the_added_C": "O at 1.35, O at 1.35, O at 1.36 Å", "atoms_with_most_spin": [{"atom": "C106", "spin": 0.5}, {"atom": "O9", "spin": 0.12, "from_the_added_atom_angstrom": 1.3, "bonds": "C at 1.35, Y at 2.29, Y at 2.49, Y at 2.62 Å"}, {"atom": "O47", "spin": 0.11, "from_the_added_atom_angstrom": 1.4, "bonds": "C at 1.36, Y at 2.27, Y at 2.37, Y at 2.53 Å"}, {"atom": "O28", "spin": 0.1, "from_the_added_atom_angstrom": 1.3, "bonds": "C at 1.35, Y at 2.41, Y at 2.49, Y at 2.50, Y at 2.72 Å"}], "other_minima": [{"uncorrected_energy_over_this_in_hse06_ev": 0.12, "unpaired_electrons": 1}], "unpaired_electrons_tried_in_either_method": [1], "starts": {"HSE06": 2, "r²SCAN": 26}, "largest_force_ev_per_angstrom": 0.038, "relaxed_positions_of_atoms_that_moved_over_0.15_angstrom": {"O1": [6.86, 1.3, 3.28], "O2": [4.32, 6.25, 9.85], "O3": [4.67, 5.27, 1.14], "O4": [3.47, 2.73, 8.03], "O5": [1.38, 2.29, 1.41], "O6": [10.28, 6.86, 3.44], "O7": [7.51, 0.44, 10.67], "O8": [3.68, 11.64, 5.64], "O9": [6.49, 10.91, 4.99], "O11": [0.64, 10.47, 5.38], "O12": [1.9, 5.09, 11.54], "O14": [1.88, 5.28, 3.12], "O15": [4.15, 10.98, 2.78], "O18": [9.43, 9.99, 5.45], "O19": [7.24, 6.28, 9.7], "O20": [10.96, 10.19, 8.23], "O22": [7.18, 2.99, 0.6], "O23": [10.38, 4.97, 0.8], "O24": [4.22, 7.57, 2.44], "O25": [1.99, 11.12, 11.24], "O26": [9.87, 2.21, 0.97], "O28": [7.71, 0.32, 6.1], "O29": [8.48, 6.64, 6.49], "O30": [0.71, 4.3, 9.01], "O31": [-0.29, 1.82, 9.75], "O32": [1.4, 8.56, 3.16], "O33": [2.93, 8.68, 5.66], "O34": [4.7, 5.66, 4.53], "O35": [1.35, 7.87, 0.39], "O36": [7.18, 10.94, 1.89], "O37": [-0.83, 3.35, 3.5], "O38": [6.67, 3.18, 9.23], "O39": [7.25, 8.56, 0.63], "O40": [5.71, 5.45, 7.13], "O41": [9.57, 0.9, 4.2], "O42": [9.8, 9.78, 2.48], "O43": [10.31, 7.24, 8.94], "O44": [4.66, 9.08, 8.75], "O45": [5.4, 11.78, 8.55], "O46": [9.32, 0.94, 8.38], "O47": [7.34, 10.14, 6.98], "O48": [10.73, 10.45, -0.31], "O49": [10.14, 7.63, 0.41], "O50": [6.88, 7.71, 3.41], "O51": [7.75, 4.57, 3.87], "O52": [0.26, 1.36, 6.66], "O54": [4.14, 3.4, 10.79], "O55": [9.29, 4.22, 9.45], "O56": [1.24, 11.5, 2.62], "O57": [1.74, 7.74, 8.61], "O58": [11.42, 4.8, 6.2], "O59": [4.71, 12.36, 11.25], "O60": [2.75, 5.46, 7.18], "O62": [5.4, 8.18, 6.44], "O63": [8.09, 9.64, 9.51], "Y64": [11.01, 1.6, 2.68], "Y65": [9.35, 8.65, 7.36], "Y67": [8.39, 11.2, 3.74], "Y68": [6.52, 6.83, 5.52], "Y69": [7.71, 11.63, 8.65], "Y71": [4.98, 10.22, 6.85], "Y72": [10.7, 3.19, 7.89], "Y73": [10.97, 8.9, 4.41], "Y74": [8.75, 3.94, 1.93], "Y75": [9.59, 5.31, 5.05], "Y77": [3.41, 7.07, 0.33], "Y78": [10.18, 0.04, 6.21], "Y79": [5.95, 5.84, 2.71], "Y80": [0.03, 8.35, 10.02], "Y81": [7.61, 4.79, 7.98], "Y82": [0.26, 3.37, 11.13], "Y83": [12.08, 10.07, 1.43], "Y86": [2.72, 0.44, 1.26], "Y87": [11.79, 11.91, 9.6], "Y88": [4.04, 7.16, 7.8], "Y89": [8.66, 10.4, 11.62], "Y90": [2.86, 4.53, 9.37], "Y91": [0.59, 6.07, 7.58], "Y92": [8.67, 7.67, 2.12], "Y93": [6.06, 4.71, 10.9], "Y94": [2.39, 1.15, 6.84], "Y95": [0.33, 6.18, 1.57], "Y97": [3.84, 10.68, 10.02], "Y98": [6.13, 1.07, 1.18], "Y99": [4.94, 1.87, 9.39], "Y100": [1.09, 3.75, 4.48], "Y101": [2.98, 7.05, 4.07], "Y102": [4.73, 1.07, 4.19], "Y105": [2.48, 10.38, 4.17], "C106": [7.08, 11.19, 6.16]}}, {"charge": "+2", "unpaired_electrons": 0, "carriers": "on or beside the defect", "lowest_of_the_charges_tried_at_fermi_levels": "above 3.09 eV and below 3.69 eV", "formation_energy_in_r2scan_ev": -2.64, "correction_included_in_hse06_ev": 0.35, "bonds_of_the_added_C": "O at 1.28, O at 1.29, Y at 2.42, Y at 2.46 Å", "unpaired_electrons_tried_in_either_method": [0, 2], "starts": {"HSE06": 2, "r²SCAN": 50}, "largest_force_ev_per_angstrom": 0.032, "relaxed_positions_of_atoms_that_moved_over_0.15_angstrom": {"O1": [6.87, 1.24, 3.3], "O2": [4.29, 6.26, 9.83], "O3": [4.7, 5.24, 1.17], "O4": [3.48, 2.69, 8.0], "O5": [1.4, 2.24, 1.39], "O6": [10.33, 6.79, 3.35], "O7": [7.53, 0.42, 10.63], "O8": [3.74, 11.58, 5.68], "O9": [6.59, 10.97, 5.15], "O10": [2.22, 11.51, 8.46], "O11": [0.84, 10.4, 5.55], "O12": [1.92, 5.06, 11.53], "O14": [1.89, 5.19, 3.11], "O15": [4.22, 10.97, 2.76], "O16": [2.89, 2.57, 5.01], "O17": [5.75, 2.55, 5.57], "O18": [9.44, 9.94, 5.67], "O19": [7.22, 6.23, 9.7], "O20": [11.33, 10.14, 8.37], "O21": [10.44, 7.32, 6.14], "O22": [7.2, 2.96, 0.58], "O23": [10.41, 4.92, 0.73], "O24": [4.23, 7.59, 2.36], "O25": [2.0, 11.1, 11.31], "O26": [9.87, 2.14, 0.94], "O28": [7.73, 0.4, 6.13], "O29": [8.06, 6.44, 6.44], "O30": [0.67, 4.29, 8.98], "O31": [-0.37, 1.85, 9.72], "O32": [1.5, 8.61, 3.22], "O33": [1.57, 7.66, 5.86], "O34": [4.72, 5.65, 4.53], "O35": [1.34, 7.85, 0.44], "O36": [7.24, 10.89, 1.89], "O37": [-0.85, 3.24, 3.43], "O38": [6.62, 3.13, 9.2], "O39": [7.27, 8.53, 0.52], "O40": [5.52, 5.59, 7.15], "O41": [9.64, 0.77, 4.21], "O42": [9.86, 9.74, 2.57], "O43": [10.19, 7.24, 8.9], "O44": [3.82, 9.25, 8.34], "O45": [5.45, 11.65, 8.61], "O46": [9.44, 0.76, 8.33], "O47": [6.47, 8.45, 7.5], "O48": [10.72, 10.41, -0.22], "O49": [10.13, 7.59, 0.41], "O50": [6.9, 7.75, 3.45], "O52": [0.27, 1.49, 6.44], "O53": [4.72, 9.01, 11.18], "O54": [4.13, 3.38, 10.77], "O55": [9.2, 4.2, 9.38], "O56": [1.32, 11.48, 2.7], "O57": [1.67, 7.61, 8.7], "O58": [11.41, 4.73, 6.17], "O59": [4.73, 12.34, 11.27], "O60": [2.74, 5.36, 7.22], "O62": [4.27, 8.41, 5.59], "O63": [8.17, 9.67, 9.4], "Y64": [11.01, 1.54, 2.65], "Y65": [8.94, 8.33, 7.35], "Y66": [5.56, 9.29, 1.9], "Y67": [8.48, 11.11, 3.76], "Y68": [6.17, 7.15, 5.64], "Y69": [7.77, 11.63, 8.62], "Y70": [7.79, 2.51, 4.9], "Y71": [5.13, 10.15, 6.86], "Y72": [10.69, 3.25, 7.83], "Y73": [11.17, 8.73, 4.72], "Y74": [8.81, 3.94, 1.91], "Y75": [9.55, 5.48, 5.13], "Y76": [1.74, 9.44, 7.35], "Y77": [3.41, 7.05, 0.33], "Y78": [10.32, -0.04, 6.26], "Y79": [6.03, 5.83, 2.75], "Y80": [-0.01, 8.31, 9.98], "Y82": [0.3, 3.33, 11.1], "Y83": [12.06, 9.99, 1.52], "Y87": [11.77, 11.91, 9.71], "Y88": [3.88, 7.1, 7.85], "Y89": [8.66, 10.39, 11.57], "Y90": [2.79, 4.5, 9.33], "Y91": [0.58, 6.19, 7.34], "Y92": [8.73, 7.69, 2.13], "Y93": [6.04, 4.66, 10.9], "Y94": [2.36, 1.17, 6.8], "Y95": [0.33, 6.12, 1.55], "Y96": [6.46, 8.28, 9.87], "Y97": [3.78, 10.71, 10.0], "Y98": [6.17, 1.03, 1.2], "Y99": [4.91, 1.83, 9.39], "Y100": [1.03, 3.65, 4.47], "Y101": [2.96, 7.03, 4.16], "Y102": [4.73, 1.16, 4.21], "Y103": [9.25, 6.11, 10.56], "Y105": [2.57, 10.37, 4.14], "C106": [7.16, 11.31, 6.25]}}, {"charge": "+1", "unpaired_electrons": 1, "carriers": "on or beside the defect", "formation_energy_in_r2scan_ev": 0.55, "correction_included_in_hse06_ev": 0.07, "bonds_of_the_added_C": "O at 1.36, O at 1.37, Y at 2.32, Y at 2.37 Å", "atoms_with_most_spin": [{"atom": "C106", "spin": 0.55}, {"atom": "O9", "spin": 0.12, "from_the_added_atom_angstrom": 1.4, "bonds": "C at 1.37, Y at 2.27, Y at 2.39, Y at 2.58 Å"}, {"atom": "O28", "spin": 0.1, "from_the_added_atom_angstrom": 1.4, "bonds": "C at 1.36, Y at 2.37, Y at 2.45, Y at 2.52, Y at 2.60 Å"}], "unpaired_electrons_tried_in_either_method": [1], "starts": {"HSE06": 1, "r²SCAN": 38}, "largest_force_ev_per_angstrom": 0.029, "relaxed_positions_of_atoms_that_moved_over_0.15_angstrom": {"O1": [6.89, 1.26, 3.28], "O2": [4.29, 6.27, 9.83], "O3": [4.7, 5.22, 1.18], "O4": [3.49, 2.69, 8.02], "O5": [1.4, 2.23, 1.36], "O6": [10.31, 6.76, 3.34], "O7": [7.45, 0.46, 10.56], "O8": [3.69, 11.59, 5.69], "O9": [6.53, 10.94, 5.03], "O10": [2.18, 11.53, 8.47], "O11": [0.83, 10.4, 5.55], "O12": [1.92, 5.05, 11.54], "O14": [1.88, 5.16, 3.12], "O15": [4.21, 10.92, 2.75], "O16": [2.88, 2.59, 5.04], "O17": [5.77, 2.59, 5.55], "O18": [9.47, 9.92, 5.71], "O19": [7.21, 6.25, 9.68], "O20": [11.32, 10.14, 8.42], "O21": [10.44, 7.33, 6.15], "O22": [7.19, 2.96, 0.57], "O23": [10.4, 4.91, 0.72], "O24": [4.23, 7.59, 2.35], "O25": [1.97, 11.09, 11.32], "O26": [9.86, 2.14, 0.91], "O28": [7.81, 0.39, 5.99], "O29": [8.04, 6.48, 6.41], "O30": [0.68, 4.29, 8.98], "O31": [-0.37, 1.85, 9.7], "O32": [1.5, 8.59, 3.23], "O33": [1.58, 7.66, 5.88], "O34": [4.73, 5.66, 4.52], "O35": [1.34, 7.84, 0.46], "O36": [7.27, 10.89, 1.87], "O37": [-0.85, 3.22, 3.41], "O38": [6.61, 3.15, 9.18], "O39": [7.29, 8.54, 0.48], "O40": [5.51, 5.61, 7.14], "O41": [9.68, 0.75, 4.16], "O42": [9.92, 9.68, 2.7], "O43": [10.18, 7.27, 8.91], "O44": [3.79, 9.27, 8.31], "O45": [5.39, 11.63, 8.68], "O46": [9.41, 0.8, 8.3], "O47": [6.38, 8.42, 7.51], "O48": [10.67, 10.42, -0.18], "O49": [10.15, 7.57, 0.42], "O50": [6.9, 7.76, 3.42], "O52": [0.26, 1.54, 6.39], "O53": [4.72, 9.01, 11.18], "O54": [4.14, 3.38, 10.78], "O55": [9.2, 4.22, 9.37], "O56": [1.32, 11.46, 2.71], "O57": [1.66, 7.61, 8.72], "O58": [11.4, 4.75, 6.17], "O59": [4.71, 12.34, 11.3], "O60": [2.75, 5.36, 7.23], "O62": [4.25, 8.44, 5.53], "O63": [8.12, 9.71, 9.33], "Y64": [11.01, 1.52, 2.61], "Y65": [8.93, 8.37, 7.34], "Y66": [5.57, 9.28, 1.91], "Y67": [8.45, 11.11, 3.82], "Y68": [6.15, 7.18, 5.62], "Y69": [7.7, 11.68, 8.46], "Y70": [7.81, 2.49, 4.91], "Y71": [5.14, 10.22, 6.84], "Y72": [10.69, 3.26, 7.82], "Y73": [11.15, 8.75, 4.72], "Y74": [8.8, 3.93, 1.9], "Y75": [9.54, 5.5, 5.12], "Y76": [1.72, 9.46, 7.36], "Y77": [3.4, 7.05, 0.33], "Y78": [10.28, -0.02, 6.24], "Y79": [6.04, 5.82, 2.75], "Y80": [-0.01, 8.31, 10.0], "Y82": [0.29, 3.33, 11.08], "Y83": [12.03, 9.98, 1.55], "Y86": [2.75, 0.4, 1.29], "Y87": [11.76, 11.91, 9.74], "Y88": [3.88, 7.12, 7.84], "Y89": [8.59, 10.44, 11.46], "Y90": [2.8, 4.5, 9.33], "Y91": [0.58, 6.21, 7.34], "Y92": [8.75, 7.75, 2.13], "Y93": [6.05, 4.68, 10.9], "Y94": [2.34, 1.19, 6.81], "Y95": [0.33, 6.1, 1.56], "Y96": [6.44, 8.29, 9.84], "Y97": [3.76, 10.71, 10.0], "Y98": [6.16, 1.04, 1.2], "Y99": [4.92, 1.82, 9.42], "Y100": [1.01, 3.61, 4.49], "Y101": [2.96, 7.03, 4.15], "Y102": [4.81, 1.09, 4.26], "Y103": [9.24, 6.12, 10.56], "Y105": [2.58, 10.35, 4.16], "C106": [7.01, 11.44, 6.21]}}, {"charge": "0", "unpaired_electrons": 2, "carriers": "on or beside the defect", "formation_energy_in_r2scan_ev": 3.64, "bonds_of_the_added_C": "O at 1.29, Y at 2.33, Y at 2.60 Å", "atoms_with_most_spin": [{"atom": "C106", "spin": 1.26}, {"atom": "O45", "spin": 0.33, "from_the_added_atom_angstrom": 1.3, "bonds": "C at 1.29, Y at 2.45, Y at 2.56, Y at 2.56, Y at 2.57 Å"}], "unpaired_electrons_tried_in_either_method": [0, 2], "starts": {"HSE06": 1, "r²SCAN": 44}, "largest_force_ev_per_angstrom": 0.025, "relaxed_positions_of_atoms_that_moved_over_0.15_angstrom": {"O1": [6.65, 1.25, 3.58], "O3": [4.6, 5.37, 1.34], "O4": [3.58, 2.72, 8.18], "O7": [6.96, 0.95, 10.83], "O9": [6.22, 10.1, 4.68], "O10": [1.98, 11.22, 8.27], "O12": [2.01, 4.78, 11.21], "O22": [6.92, 3.38, 1.33], "O24": [3.83, 8.16, 2.69], "O26": [9.74, 2.35, 0.7], "O38": [6.87, 3.37, 9.48], "O45": [4.74, 11.91, 8.14], "O50": [6.59, 7.37, 3.19], "O53": [4.65, 9.22, 11.44], "O54": [4.44, 3.39, 10.86], "O59": [4.2, 12.24, 10.87], "Y66": [5.53, 9.54, 2.18], "Y68": [7.24, 8.17, 5.13], "Y69": [8.23, 11.26, 7.67], "Y71": [4.8, 10.05, 6.37], "Y77": [3.57, 7.23, 0.68], "Y79": [6.16, 5.26, 2.89], "Y90": [3.19, 4.5, 9.44], "Y93": [6.16, 4.88, 11.07], "Y97": [3.52, 10.45, 9.86], "Y98": [6.14, 1.38, 1.46], "Y99": [5.19, 1.81, 9.53], "C106": [5.98, 11.85, 7.81]}}, {"charge": "−1", "unpaired_electrons": 1, "carriers": "on or beside the defect", "lowest_of_the_charges_tried_at_fermi_levels": "above 3.69 eV and below 3.80 eV", "formation_energy_in_r2scan_ev": 6.26, "correction_included_in_hse06_ev": 0.01, "bonds_of_the_added_C": "O at 1.37, Y at 2.24, Y at 2.49, Y at 2.50 Å", "atoms_with_most_spin": [{"atom": "C106", "spin": 0.66}, {"atom": "O45", "spin": 0.14, "from_the_added_atom_angstrom": 1.4, "bonds": "C at 1.37, Y at 2.38, Y at 2.44, Y at 2.46, Y at 2.48 Å"}], "other_minima": [{"uncorrected_energy_over_this_in_hse06_ev": 0.2, "unpaired_electrons": 1}], "unpaired_electrons_tried_in_either_method": [1, 3], "starts": {"HSE06": 2, "r²SCAN": 39}, "largest_force_ev_per_angstrom": 0.011, "relaxed_positions_of_atoms_that_moved_over_0.15_angstrom": {"O1": [6.64, 1.26, 3.58], "O3": [4.59, 5.38, 1.35], "O4": [3.58, 2.73, 8.15], "O5": [1.25, 1.99, 0.88], "O7": [6.97, 0.96, 10.86], "O9": [6.19, 10.08, 4.62], "O10": [1.94, 11.24, 8.28], "O12": [1.99, 4.76, 11.18], "O15": [4.21, 11.28, 2.86], "O22": [6.9, 3.39, 1.36], "O24": [3.82, 8.21, 2.71], "O26": [9.72, 2.35, 0.7], "O38": [6.88, 3.38, 9.47], "O45": [4.65, 11.88, 8.14], "O50": [6.59, 7.37, 3.2], "O53": [4.66, 9.23, 11.45], "O54": [4.45, 3.39, 10.85], "O59": [4.23, 12.24, 10.92], "Y66": [5.54, 9.57, 2.21], "Y69": [8.15, 11.3, 7.68], "Y71": [4.86, 10.14, 6.44], "Y77": [3.58, 7.26, 0.7], "Y79": [6.15, 5.26, 2.89], "Y89": [8.36, 10.9, 11.23], "Y93": [6.15, 4.86, 11.06], "Y97": [3.54, 10.49, 9.84], "Y98": [6.11, 1.38, 1.45], "Y99": [5.21, 1.71, 9.45], "C106": [5.99, 11.86, 7.83]}}, {"charge": "−2", "unpaired_electrons": 0, "carriers": "on or beside the defect", "lowest_of_the_charges_tried_at_fermi_levels": "above 3.80 eV and below 3.96 eV", "formation_energy_in_r2scan_ev": 9.16, "correction_included_in_hse06_ev": 0.21, "bonds_of_the_added_C": "O at 1.55, Y at 2.52, Y at 2.56 Å", "unpaired_electrons_tried_in_either_method": [0, 2], "starts": {"HSE06": 1, "r²SCAN": 39}, "largest_force_ev_per_angstrom": 0.04, "relaxed_positions_of_atoms_that_moved_over_0.15_angstrom": {"O1": [6.75, 1.28, 3.18], "O2": [5.0, 6.3, 10.27], "O3": [4.97, 5.1, 1.59], "O5": [1.29, 2.41, 2.0], "O6": [9.82, 6.28, 2.96], "O7": [6.95, 0.94, 10.51], "O8": [3.43, 11.85, 5.6], "O9": [6.59, 9.75, 6.37], "O10": [2.53, 10.91, 8.17], "O11": [0.58, 10.08, 5.34], "O12": [2.53, 4.74, 11.68], "O14": [1.42, 5.11, 3.26], "O15": [3.87, 11.01, 2.76], "O16": [2.39, 2.7, 5.53], "O17": [5.64, 2.45, 5.42], "O18": [8.97, 9.11, 3.48], "O19": [7.86, 7.01, 8.83], "O20": [11.26, 9.7, 8.64], "O21": [12.08, 7.59, 6.05], "O23": [10.69, 5.19, 0.43], "O24": [3.89, 7.46, 2.82], "O25": [1.32, 10.04, 10.81], "O26": [10.06, 2.55, 0.81], "O27": [8.38, 4.12, 6.44], "O28": [8.7, 1.35, 6.68], "O29": [9.12, 7.31, 5.92], "O30": [1.48, 4.33, 9.08], "O31": [1.23, 1.25, 10.64], "O32": [0.65, 8.16, 3.06], "O33": [3.35, 8.58, 5.99], "O34": [3.96, 4.84, 4.14], "O35": [1.61, 7.41, 0.46], "O36": [6.76, 11.13, 1.56], "O37": [0.5, 0.86, 4.38], "O38": [7.69, 4.24, 9.48], "O39": [7.33, 8.87, 0.32], "O40": [4.95, 4.97, 7.89], "O41": [10.05, 3.37, 3.71], "O42": [9.55, 12.58, 4.14], "O43": [10.71, 6.9, 8.87], "O44": [4.78, 8.94, 8.62], "O45": [5.69, 11.85, 7.96], "O46": [9.58, 0.41, 9.92], "O47": [9.43, 10.14, 6.36], "O48": [9.8, 11.21, 1.53], "O49": [10.37, 8.21, 0.5], "O50": [6.64, 7.79, 2.99], "O51": [7.6, 4.59, 3.73], "O52": [0.04, 1.0, 7.4], "O53": [4.61, 8.86, 11.52], "O54": [4.9, 3.03, 10.81], "O55": [10.27, 3.64, 9.5], "O56": [1.14, 11.33, 2.14], "O57": [2.14, 7.5, 8.56], "O58": [11.17, 4.43, 6.19], "O59": [4.21, 11.87, 10.96], "O60": [2.78, 5.71, 6.41], "O61": [7.97, 5.86, 0.53], "O62": [6.06, 6.65, 5.87], "O63": [7.98, 9.9, 9.08], "Y64": [10.72, 1.23, 2.41], "Y65": [9.38, 8.56, 7.97], "Y66": [5.3, 9.44, 2.07], "Y67": [8.17, 11.19, 3.27], "Y68": [7.36, 8.36, 4.98], "Y69": [7.71, 11.4, 7.33], "Y70": [7.74, 2.47, 4.78], "Y71": [4.58, 10.37, 6.79], "Y72": [10.04, 3.0, 7.47], "Y73": [10.67, 8.68, 4.8], "Y74": [9.04, 4.27, 1.89], "Y75": [9.45, 5.32, 4.93], "Y76": [1.47, 9.08, 7.1], "Y77": [3.64, 6.76, 0.69], "Y78": [10.4, 0.14, 5.78], "Y79": [5.73, 5.85, 3.51], "Y81": [7.04, 5.37, 7.59], "Y82": [0.59, 3.36, 10.98], "Y83": [11.61, 9.8, 1.46], "Y84": [3.18, 3.85, 2.21], "Y85": [4.09, 3.85, 6.12], "Y86": [2.48, 0.64, 1.05], "Y87": [11.87, 11.9, 9.61], "Y88": [4.14, 7.08, 7.47], "Y89": [8.35, 10.95, 11.13], "Y90": [3.55, 4.32, 9.59], "Y91": [0.85, 5.63, 7.45], "Y92": [8.52, 7.72, 1.71], "Y93": [6.32, 4.74, 11.24], "Y95": [0.29, 6.23, 1.74], "Y97": [3.44, 10.04, 10.09], "Y98": [5.95, 1.42, 1.14], "Y99": [4.99, 1.27, 9.44], "Y100": [0.74, 3.11, 4.23], "Y101": [2.49, 6.77, 4.42], "Y102": [4.86, 0.76, 4.21], "Y103": [9.37, 5.67, 10.1], "Y104": [8.74, 2.34, 10.56], "Y105": [2.1, 10.99, 4.09], "C106": [6.5, 10.69, 5.14]}}, {"charge": "−3", "unpaired_electrons": 1, "carriers": "on or beside the defect", "formation_energy_in_r2scan_ev": 12.45, "correction_included_in_hse06_ev": 0.47, "bonds_of_the_added_C": "Y at 2.48, Y at 2.48, Y at 2.49, Y at 2.52, Y at 2.68 Å", "atoms_with_most_spin": [{"atom": "C106", "spin": 0.73}], "unpaired_electrons_tried_in_either_method": [1], "starts": {"HSE06": 2, "r²SCAN": 48}, "largest_force_ev_per_angstrom": 0.014, "relaxed_positions_of_atoms_that_moved_over_0.15_angstrom": {"O1": [6.71, 1.29, 3.18], "O2": [4.68, 6.17, 10.17], "O3": [4.94, 5.16, 1.57], "O4": [3.62, 2.39, 8.12], "O5": [1.28, 2.4, 2.1], "O6": [9.8, 6.32, 2.98], "O7": [6.98, 0.96, 10.5], "O8": [3.49, 11.62, 5.64], "O9": [6.81, 9.12, 7.09], "O10": [2.45, 10.94, 8.25], "O11": [0.62, 10.05, 5.37], "O12": [2.49, 4.53, 11.67], "O14": [1.45, 5.13, 3.3], "O15": [3.85, 11.1, 2.76], "O16": [2.6, 2.52, 5.35], "O17": [5.69, 2.38, 5.49], "O18": [9.02, 9.15, 3.46], "O19": [7.86, 7.04, 8.87], "O20": [11.28, 9.71, 8.59], "O21": [12.17, 7.57, 6.02], "O23": [10.68, 5.23, 0.45], "O24": [3.9, 7.53, 2.89], "O25": [1.29, 10.04, 10.85], "O26": [10.04, 2.58, 0.82], "O27": [8.41, 4.07, 6.44], "O28": [8.7, 1.28, 6.69], "O29": [9.22, 7.29, 5.93], "O30": [1.44, 4.3, 9.07], "O31": [1.23, 1.27, 10.67], "O32": [0.64, 8.23, 3.01], "O33": [3.43, 8.39, 6.13], "O34": [4.03, 4.9, 4.2], "O35": [1.62, 7.29, 0.41], "O36": [6.78, 11.13, 1.54], "O37": [0.51, 0.84, 4.44], "O38": [7.69, 4.29, 9.49], "O39": [7.42, 8.88, 0.16], "O40": [5.04, 4.92, 7.87], "O41": [10.11, 3.38, 3.69], "O42": [9.54, 12.6, 4.16], "O43": [10.67, 6.92, 8.87], "O44": [4.59, 8.93, 8.73], "O45": [5.7, 11.66, 8.02], "O46": [9.65, 0.5, 9.96], "O47": [9.44, 10.12, 6.26], "O48": [9.8, 11.28, 1.54], "O49": [10.37, 8.25, 0.53], "O50": [6.67, 7.85, 3.0], "O51": [7.63, 4.5, 3.7], "O52": [0.07, 1.0, 7.38], "O53": [4.58, 8.93, 11.62], "O54": [4.95, 3.01, 10.77], "O55": [10.25, 3.68, 9.49], "O56": [1.12, 11.38, 2.14], "O57": [2.01, 7.43, 8.58], "O58": [11.19, 4.39, 6.2], "O59": [4.25, 11.96, 10.98], "O60": [2.78, 5.59, 6.54], "O61": [7.95, 5.86, 0.57], "O62": [6.35, 6.47, 5.67], "O63": [8.21, 10.06, 9.11], "Y64": [10.72, 1.3, 2.44], "Y65": [9.39, 8.56, 7.9], "Y66": [5.26, 9.48, 2.18], "Y67": [8.16, 11.21, 3.24], "Y68": [7.39, 8.43, 5.09], "Y69": [7.69, 11.27, 7.22], "Y70": [7.75, 2.44, 4.78], "Y71": [4.78, 10.12, 6.74], "Y72": [10.05, 2.96, 7.48], "Y73": [10.7, 8.65, 4.78], "Y74": [9.02, 4.29, 1.89], "Y75": [9.43, 5.3, 4.92], "Y76": [1.53, 9.08, 7.12], "Y77": [3.67, 6.84, 0.69], "Y78": [10.41, 0.12, 5.8], "Y79": [5.82, 5.87, 3.52], "Y81": [7.09, 5.42, 7.52], "Y82": [0.57, 3.39, 10.98], "Y83": [11.54, 9.88, 1.48], "Y84": [3.19, 3.89, 2.24], "Y85": [4.15, 3.81, 6.14], "Y86": [2.47, 0.71, 1.07], "Y87": [11.91, 11.92, 9.6], "Y88": [4.0, 6.96, 7.83], "Y89": [8.42, 11.02, 11.16], "Y90": [3.5, 4.22, 9.63], "Y91": [0.81, 5.63, 7.48], "Y92": [8.48, 7.77, 1.68], "Y93": [6.28, 4.79, 11.19], "Y95": [0.28, 6.27, 1.79], "Y96": [6.59, 8.63, 9.65], "Y97": [3.43, 10.12, 10.17], "Y98": [5.94, 1.43, 1.12], "Y99": [5.05, 1.24, 9.39], "Y100": [0.79, 3.11, 4.27], "Y101": [2.6, 6.73, 4.55], "Y102": [4.78, 0.81, 4.21], "Y103": [9.34, 5.71, 10.12], "Y104": [8.72, 2.39, 10.55], "Y105": [2.08, 10.98, 4.07], "C106": [6.42, 10.69, 4.92]}}, {"charge": "−4", "unpaired_electrons": 0, "carriers": "on or beside the defect", "lowest_of_the_charges_tried_at_fermi_levels": "above 3.96 eV", "formation_energy_in_r2scan_ev": 15.47, "correction_included_in_hse06_ev": 0.95, "bonds_of_the_added_C": "Y at 2.39, Y at 2.41, Y at 2.43, Y at 2.46, Y at 2.62, Y at 3.07 Å", "unpaired_electrons_tried_in_either_method": [0], "starts": {"HSE06": 1, "r²SCAN": 37}, "largest_force_ev_per_angstrom": 0.034, "relaxed_positions_of_atoms_that_moved_over_0.15_angstrom": {"O1": [6.75, 1.36, 3.13], "O2": [4.64, 6.15, 10.18], "O3": [4.93, 5.16, 1.56], "O4": [3.63, 2.37, 8.13], "O5": [1.26, 2.37, 2.16], "O6": [9.79, 6.31, 2.99], "O7": [6.99, 0.97, 10.49], "O8": [3.49, 11.61, 5.67], "O9": [6.87, 8.97, 7.23], "O10": [2.41, 10.93, 8.28], "O11": [0.62, 10.04, 5.39], "O12": [2.5, 4.35, 11.64], "O14": [1.45, 5.12, 3.3], "O15": [3.81, 11.12, 2.77], "O16": [2.52, 2.57, 5.44], "O17": [5.69, 2.33, 5.5], "O18": [9.03, 9.16, 3.44], "O19": [7.89, 7.02, 8.92], "O20": [11.29, 9.69, 8.6], "O21": [12.18, 7.56, 6.01], "O23": [10.69, 5.21, 0.46], "O24": [3.9, 7.52, 2.93], "O25": [1.29, 10.0, 10.88], "O26": [10.03, 2.58, 0.83], "O27": [8.39, 4.07, 6.45], "O28": [8.68, 1.26, 6.7], "O29": [9.24, 7.28, 5.95], "O30": [1.43, 4.27, 9.06], "O31": [1.21, 1.24, 10.69], "O32": [0.63, 8.24, 3.0], "O33": [3.44, 8.36, 6.14], "O34": [4.03, 4.86, 4.2], "O35": [1.65, 7.16, 0.38], "O36": [6.74, 11.13, 1.52], "O37": [0.49, 0.84, 4.47], "O38": [7.7, 4.29, 9.49], "O39": [7.47, 8.88, 0.11], "O40": [5.06, 4.9, 7.88], "O41": [10.09, 3.37, 3.71], "O42": [9.54, 12.58, 4.18], "O44": [4.57, 8.91, 8.75], "O45": [5.7, 11.58, 8.05], "O46": [9.66, 0.52, 9.97], "O47": [9.43, 10.08, 6.24], "O48": [9.79, 11.3, 1.52], "O49": [10.42, 8.21, 0.55], "O50": [6.68, 7.84, 3.0], "O51": [7.62, 4.51, 3.7], "O52": [0.06, 0.99, 7.4], "O53": [4.56, 8.99, 11.68], "O54": [5.0, 3.0, 10.73], "O55": [10.25, 3.67, 9.48], "O56": [1.1, 11.39, 2.16], "O57": [2.01, 7.41, 8.58], "O58": [11.16, 4.39, 6.2], "O59": [4.24, 11.99, 10.97], "O60": [2.79, 5.57, 6.55], "O61": [7.95, 5.86, 0.58], "O62": [6.33, 6.46, 5.67], "O63": [8.26, 10.11, 9.09], "Y64": [10.7, 1.3, 2.46], "Y65": [9.38, 8.55, 7.91], "Y66": [5.26, 9.52, 2.28], "Y67": [8.11, 11.22, 3.26], "Y68": [7.38, 8.46, 5.11], "Y69": [7.65, 11.22, 7.12], "Y70": [7.74, 2.43, 4.78], "Y71": [4.82, 10.06, 6.69], "Y72": [10.04, 2.95, 7.48], "Y73": [10.69, 8.64, 4.78], "Y74": [9.01, 4.29, 1.89], "Y75": [9.41, 5.3, 4.92], "Y76": [1.54, 9.08, 7.13], "Y77": [3.71, 6.88, 0.72], "Y78": [10.4, 0.1, 5.82], "Y79": [5.82, 5.88, 3.53], "Y81": [7.1, 5.44, 7.52], "Y82": [0.56, 3.36, 10.97], "Y83": [11.49, 9.9, 1.5], "Y84": [3.19, 3.87, 2.24], "Y85": [4.16, 3.78, 6.14], "Y86": [2.46, 0.71, 1.08], "Y87": [11.9, 11.89, 9.61], "Y88": [4.01, 6.94, 7.86], "Y89": [8.42, 11.03, 11.14], "Y90": [3.5, 4.18, 9.63], "Y91": [0.8, 5.62, 7.48], "Y92": [8.47, 7.78, 1.68], "Y93": [6.28, 4.81, 11.17], "Y94": [2.27, 1.07, 6.99], "Y95": [0.27, 6.28, 1.8], "Y96": [6.63, 8.68, 9.56], "Y97": [3.45, 10.14, 10.18], "Y98": [5.94, 1.45, 1.1], "Y99": [5.08, 1.23, 9.37], "Y100": [0.77, 3.11, 4.29], "Y101": [2.61, 6.7, 4.57], "Y102": [4.85, 0.7, 4.19], "Y103": [9.35, 5.71, 10.13], "Y104": [8.72, 2.4, 10.55], "Y105": [2.06, 11.01, 4.1], "C106": [6.4, 10.65, 4.9]}}]}